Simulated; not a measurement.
{"formula": "Rb3Au2TlSb2", "space_group": "Pm", "property": "refractive index and optical absorption", "method": {"name": "r²SCAN+rVV10 by independent particles, moved to HSE06's gap, without excitons, local fields, phonons or spin–orbit coupling", "program": "dft", "known_error": "In our tests on 54 crystals with direct gaps over 1.2 eV, it missed the refractive index measured below the gap by 3% on average, while Abbe numbers were about a quarter too high, and absorption near the edge was often only half the measured."}, "notes": ["If p, d or f levels of Au, Tl and Sb form a band edge, spin–orbit coupling mixes them, which can brighten a weak or forbidden transition, though not one that parity forbids, and can shrink the spread between polarisations.", "The remaining notes are on the crystal's structure and ground state.", "Without spin–orbit coupling, a narrow gap in r²SCAN+rVV10 of a compound of Sb, Te, Hg or Tl can be too wide as well as too narrow."], "caution": "Some of these results are doubtful; see the notes after them.", "values": {"refractive_index_at_long_wavelengths": 3.28, "electronic_permittivity": 10.8, "refractive_index_at_589_nm": 3.6, "refractive_index_at_589_nm_by_polarisation": {"at 9° from a": 3.36, "nearly perpendicular to the ab plane": 3.37, "along b": 4.04}, "birefringence_at_long_wavelengths": 0.628, "birefringence_at_589_nm": 0.674, "abbe_number": null, "onset_of_direct_absorption_at_1_per_μm_eV": 1.21, "onset_above_band_gap_eV": 0.86, "onset_of_direct_absorption_at_10_per_μm_eV": 1.51, "direct_absorption_at_589_nm_per_μm": 29, "efficiency_of_an_ideal_solar_cell_0.5_μm_thick_by_direct_absorption_percent": 3.7}, "structure": {"cell": {"a": 6.277, "b": 6.764, "c": 6.924, "beta": 110.29}, "sites": [["Rb", "1a", 0, 0, 0], ["Rb", "1a", 0.3733, 0, 0.6933], ["Rb", "1b", 0.0443, 0.5, 0.3027], ["Au", "2c", 0.5138, 0.2663, 0.1763], ["Tl", "1b", 0.6845, 0.5, 0.6156], ["Sb", "1a", 0.7734, 0, 0.4279], ["Sb", "1b", 0.269, 0.5, 0.8694]], "relaxed_in": "r²SCAN+rVV10", "starting_structure": "a calculated one from the Open Quantum Materials Database"}, "ground_state": {"method": "r²SCAN+rVV10", "program": "dft", "energy_above_hull_meV_per_atom": 42, "magnetic_order": "none"}, "notes_on_the_results": {"notes": ["Every transition is moved up by 0.23 eV, which makes the least direct gap 1.14 eV, as in HSE06. The band gap in HSE06 is 0.34 eV, and without phonons nothing is absorbed between the two.", "The transition across r²SCAN+rVV10's least direct gap, at Γ, is weak: its Kane energy 2|p|²/m is 0.32 eV, as a mean over polarisations. The first transition at that point whose mean Kane energy is 1 eV or more lies 1.18 eV higher.", "Some polarisation reaches 1 per μm at 1.16 eV, and at 1.31 eV all of them do, a spread of 0.15 eV. The first polarisation lies at 53° from c and the last along b, 90° apart.", "Up to 8 eV, the mean ε₂, smoothed by 0.1 eV, has peaks of 11 at 1.8 eV and 14 at 2.6 eV.", "Light of 589 nm lies above the direct gap, so the index there is the real part of a complex one, which we haven't tested and which can change fast with the wavelength. The mean index rises by 0.1542 from 656 to 486 nm, for an Abbe number of 16.9, which doesn't count, since the crystal absorbs at or near those wavelengths.", "Sunlight (AM1.5G) offers 67.9 mA/cm² above the band gap of 0.34 eV, of which a film 500 nm thick on a mirror, with no reflection at its front, absorbs 40.0 by direct transitions. With only the radiative loss of a perfect absorber with that gap, a film's efficiency would be 3.7%. With so indirect a gap a real film also absorbs with a phonon's help, as silicon does, and could be far more efficient.", "Spin–orbit coupling, which is left out, narrows the least direct gap by 0.09 eV, and may move the onsets by as much.", "The onsets share the error of HSE06's gap. In our tests on 27 semiconductors to which it gave under 1 eV, HSE06 missed the measured gap by 0.2 eV on average."]}, "run_times": {"this_property": ["HSE06 single point with band energies (8 atoms, 48 k-points, bands at 5 k-points): 54 s on 16 vCPUs (Intel Xeon).", "r²SCAN+rVV10 single point with independent-particle optics (8 atoms, 120 k-points, 60-point k-mesh for the optics, 102 bands, k·p interpolation between the k-points): 2.4 min on 4 vCPUs (Intel Xeon).", "r²SCAN+rVV10 single point with independent-particle optics (8 atoms, 120 k-points, 1 k-point for the optics, 14 empty bands): 1.9 min on 4 vCPUs (Intel Xeon).", "Together these used 32 vCPU-minutes."]}}